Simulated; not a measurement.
{"layers_of": "Zn", "formula": "Zn", "series": "Only the coverage changes.", "face": "Mo(110)", "about": "Part of a network of reactions for the thermal atomic layer deposition of Mo on itself. The slab was cut from the crystal at rev-vdW-DF2's lattice (a = 3.149 Å), and is 6.7 Å thick, with its lowest 50% of atoms held. In rev-vdW-DF2's tests of this slab with Cl, CO and an adatom, a finer k-mesh than the energies' moved an energy of adsorption by up to 0.03 eV (1.5%), a wider cell (where the site was the same) by 0.02 eV (0.8%), and more held layers by 0.02 eV (0.9%), where the percentages are of those energies' mean size. ", "method": "Plane-wave PAW DFT in our DFT code. rev-vdW-DF2 made the structures and vibrations, from starts that learned potentials proposed, and r²SCAN+rVV10, optB88-vdW and RPBE are single points on those structures. optB88-vdW is close kin to rev-vdW-DF2, so their agreement shows little. RPBE has no dispersion, so it binds large fragments too weakly, to the slab and to each other. A star marks what is adsorbed. Energies are electronic, with no zero-point energy unless they say so. PET-MAD ran with D3 dispersion. The slab is Mo64, with its lowest 32 atoms held, in a cell of 1.12 nm² by 22.5 Å, with a dipole correction. Its k-mesh is 2×2 shifted for structures and 3×3 for energies, which are extrapolated from a Gaussian smearing of 0.2 eV. Each energy had a search for lower electronic states. rev-vdW-DF2's also tested for a magnet, and the other methods have spin only where it found one. Each layer is the lowest that was found with every copy whole and touching the slab, and with no atom of the slab over about 1.8 Å from its site. It has to repeat with the cell, so an order that doesn't fit is missed. Copies may not come within bonding distance, of about 1.25 single bonds, except by metal, Si or B atoms, or as bare P. Nothing here tests a layer against breaking up, or against a compound of the film.", "known_errors": ["Against 9 binding energies of H, O and small molecules on Ru, Rh and Ir, derived from measurements, the mean absolute error was 0.33 eV (29% of the mean size) in rev-vdW-DF2, 0.49 (43%) in r²SCAN+rVV10, 0.33 (29%) in optB88-vdW and 0.29 (25%) in RPBE. In rev-vdW-DF2, all of them were too strong. RPBE's error is mostly that of NH₃ and two alkanes, which it binds too weakly or not at all. In rev-vdW-DF2, 7 differences between them of over 0.2 eV (0.61 on average) were 25% off, and 100% had the right sign. So rev-vdW-DF2 missed our pass mark (0.2 eV and 25%, with differences under 50% off and 85% right in sign). Trends between faces are barely tested. No measured case had a halogen, a precursor or a large ligand, or was on Mo or a compound.", "Against the 7 densest layers seen in vacuum on Ru and Rh, the mean absolute error was 0.10 of a layer (17% of the mean size) in rev-vdW-DF2, 0.14 (23%) in r²SCAN+rVV10, 0.10 (17%) in optB88-vdW and 0.08 (14%) in RPBE. Ours end where one more molecule binds by under 30 kT, partly at assumed temperatures, and Cl's and Br's were 56% and 31% too dense in rev-vdW-DF2, though slow sticking may limit the measured ones. Against 2 measured falls of binding with coverage on Ru, the mean absolute error was 0.18 eV (41% of the mean size) in rev-vdW-DF2, 0.15 (34%) in r²SCAN+rVV10, 0.18 (40%) in optB88-vdW and 0.07 (16%) in RPBE. So rev-vdW-DF2 met our pass mark (20% in the layers, and 0.2 eV and 50% in the falls). No measured case was of a large ligand, or on Mo or a compound.", "For 42 random fragments and faces, a search twice as long from another seed differed by 0.010 eV a copy on average over 216 counts (4% of their mean change with coverage), and 0.24 at worst, where no atom of the slab had moved by over 0.8 Å. Where one had, it was 0.037 eV a copy on average over 69 counts (11% of their mean change with coverage), and 0.23 at worst.", "In 54 random cases with no spin in the narrower cells, VASP's r²SCAN+rVV10 gave the changes in a copy's mean energy with coverage within 0.011 eV of this program's on average (2.4% of their mean size), and 0.05 eV at worst."], "search": "At each count the learned potential PET-MAD began 64 to 96 relaxations, of ordered and random arrangements and of changes to the lowest. Another learned potential also ranked the lowest, with short anneals. DFT relaxed up to 4 of each count, and a lower one may exist.", "reaction": "Zn(g) → Zn*", "how_to_read": "A further copy's energy is the mean for those added since the row before. Structures have z from the clean slab's highest atom. Only the last listed copy vibrates, with everything else still, and it needn't be a typical one.", "clean_face_in_rev-vdW-DF2": {"sides_Å": [[10.91, 0.0], [-3.64, 10.28]], "repeats_of_its_smallest_cell": 16, "work_function_eV": 4.84, "highest_atoms_Å": "Mo 0.00 0.00 -2.14; Mo -0.91 2.57 -2.14; Mo -1.82 5.14 -2.14; Mo -2.73 7.71 -2.14; Mo 2.73 0.00 -2.14; Mo 1.82 2.57 -2.14; Mo 0.91 5.14 -2.14; Mo 0.00 7.71 -2.14; Mo 5.45 0.00 -2.14; Mo 4.54 2.57 -2.14; Mo 3.64 5.14 -2.14; Mo 2.73 7.71 -2.14; Mo 8.18 0.00 -2.14; Mo 7.27 2.57 -2.14; Mo 6.36 5.14 -2.14; Mo 5.45 7.71 -2.14; Mo 0.91 1.28 0.00; Mo 0.00 3.86 0.00; Mo -0.91 6.43 0.00; Mo -1.82 9.00 0.00; Mo 3.64 1.29 0.00; Mo 2.73 3.86 0.00; Mo 1.82 6.43 0.00; Mo 0.91 9.00 0.00; Mo 6.36 1.29 0.00; Mo 5.45 3.86 0.00; Mo 4.54 6.43 0.00; Mo 3.64 9.00 0.00; Mo 9.09 1.29 0.00; Mo 8.18 3.86 0.00; Mo 7.27 6.43 0.00; Mo 6.36 9.00 0.00"}, "layers": [{"copies": 1, "per_nm²": 0.9, "each_further_copy_eV": {"rev-vdW-DF2": -1.49, "r²SCAN+rVV10": -1.9, "optB88-vdW": -1.45, "RPBE": -1.11, "range": "0.79 eV, 53% of their mean size (0.45 eV without RPBE)", "signs": "agree"}, "in_rev-vdW-DF2": {"copies_by_their_bonds": {"Zn to 4 Mo": 1}, "bonds_to_the_slab_Å": {"Zn–Mo": "2.62 to 3.00"}, "mean_bader_charge_e": -0.06, "work_function_eV": 4.66, "largest_move_of_a_slab_atom_Å": 0.05, "the_last_copy's_wavenumbers_cm-1": "36 99 153", "structure_Å": "Zn 2.73 0.00 2.04"}}, {"copies": 3, "per_nm²": 2.7, "each_further_copy_eV": {"rev-vdW-DF2": -1.61, "r²SCAN+rVV10": -2.14, "optB88-vdW": -1.56, "RPBE": -1.22, "range": "0.92 eV, 56% of their mean size (0.58 eV without RPBE)", "signs": "agree"}, "mean_of_all_copies_eV": {"rev-vdW-DF2": -1.57, "r²SCAN+rVV10": -2.06, "optB88-vdW": -1.52, "RPBE": -1.18}, "in_rev-vdW-DF2": {"copies_by_their_bonds": {"Zn to 4 Mo": 3}, "bonds_to_the_slab_Å": {"Zn–Mo": "2.61 to 3.00"}, "to_the_nearest_other_copy_Å": "2.68", "contacts_of_bonding_length_between_copies": {"Zn–Zn": 2}, "mean_bader_charge_e": -0.09, "work_function_eV": 4.53, "largest_move_of_a_slab_atom_Å": 0.09, "the_last_copy's_wavenumbers_cm-1": "62 119 156", "structure_Å": "Zn 9.09 5.15 2.05; Zn 0.86 5.23 2.04; Zn 6.40 5.06 2.04"}}, {"copies": 6, "per_nm²": 5.3, "each_further_copy_eV": {"rev-vdW-DF2": -1.75, "r²SCAN+rVV10": -2.32, "optB88-vdW": -1.67, "RPBE": -1.35, "range": "0.97 eV, 55% of their mean size (0.65 eV without RPBE)", "signs": "agree"}, "mean_of_all_copies_eV": {"rev-vdW-DF2": -1.66, "r²SCAN+rVV10": -2.19, "optB88-vdW": -1.6, "RPBE": -1.26}, "in_rev-vdW-DF2": {"copies_by_their_bonds": {"Zn to 4 Mo": 6}, "bonds_to_the_slab_Å": {"Zn–Mo": "2.61 to 3.16"}, "to_the_nearest_other_copy_Å": "2.70 to 2.76", "contacts_of_bonding_length_between_copies": {"Zn–Zn": 7}, "mean_bader_charge_e": -0.09, "work_function_eV": 4.42, "largest_move_of_a_slab_atom_Å": 0.14, "the_last_copy's_wavenumbers_cm-1": "84 123 145", "structure_Å": "Zn 9.11 5.15 2.07; Zn 6.35 5.09 2.10; Zn 10.05 2.51 2.09; Zn 4.61 2.61 2.11; Zn 1.87 2.52 2.08; Zn 7.35 2.47 2.11"}}, {"copies": 9, "per_nm²": 8.0, "each_further_copy_eV": {"rev-vdW-DF2": -1.8, "r²SCAN+rVV10": -2.39, "optB88-vdW": -1.72, "RPBE": -1.39, "range": "1.00 eV, 55% of their mean size (0.67 eV without RPBE)", "signs": "agree"}, "mean_of_all_copies_eV": {"rev-vdW-DF2": -1.71, "r²SCAN+rVV10": -2.25, "optB88-vdW": -1.64, "RPBE": -1.31}, "in_rev-vdW-DF2": {"copies_by_their_bonds": {"Zn to 4 Mo": 9}, "bonds_to_the_slab_Å": {"Zn–Mo": "2.60 to 3.16"}, "to_the_nearest_other_copy_Å": "2.69 to 2.75", "contacts_of_bonding_length_between_copies": {"Zn–Zn": 12}, "mean_bader_charge_e": -0.09, "work_function_eV": 4.38, "largest_move_of_a_slab_atom_Å": 0.15, "the_last_copy's_wavenumbers_cm-1": "80 117 151", "structure_Å": "Zn 6.34 5.24 2.15; Zn 8.09 7.69 2.13; Zn 7.37 10.33 2.13; Zn 3.59 5.06 2.13; Zn -1.86 5.15 2.17; Zn 7.28 2.57 2.10; Zn -0.91 2.60 2.17; Zn 0.84 5.20 2.13; Zn 1.79 2.61 2.14"}}, {"copies": 12, "per_nm²": 10.7, "each_further_copy_eV": {"rev-vdW-DF2": -1.91, "r²SCAN+rVV10": -2.55, "optB88-vdW": -1.81, "RPBE": -1.5, "range": "1.05 eV, 54% of their mean size (0.74 eV without RPBE)", "signs": "agree"}, "mean_of_all_copies_eV": {"rev-vdW-DF2": -1.76, "r²SCAN+rVV10": -2.33, "optB88-vdW": -1.68, "RPBE": -1.35}, "in_rev-vdW-DF2": {"copies_by_their_bonds": {"Zn to 4 Mo": 12}, "bonds_to_the_slab_Å": {"Zn–Mo": "2.64 to 3.20"}, "to_the_nearest_other_copy_Å": "2.71 to 2.73", "contacts_of_bonding_length_between_copies": {"Zn–Zn": 22}, "mean_bader_charge_e": -0.08, "work_function_eV": 4.46, "largest_move_of_a_slab_atom_Å": 0.16, "the_last_copy's_wavenumbers_cm-1": "80 122 149", "structure_Å": "Zn -3.50 10.30 2.19; Zn 1.85 2.44 2.19; Zn 8.18 7.67 2.15; Zn 4.58 2.58 2.15; Zn 3.61 5.27 2.19; Zn 5.32 7.69 2.19; Zn 6.32 5.17 2.22; Zn 9.05 5.09 2.20; Zn 7.31 2.62 2.20; Zn -0.87 2.54 2.22; Zn 8.19 0.04 2.15; Zn 0.88 5.12 2.15"}}, {"copies": 16, "per_nm²": 14.3, "each_further_copy_eV": {"rev-vdW-DF2": -2.05, "r²SCAN+rVV10": -2.77, "optB88-vdW": -1.93, "RPBE": -1.63, "range": "1.14 eV, 54% of their mean size (0.84 eV without RPBE)", "signs": "agree"}, "mean_of_all_copies_eV": {"rev-vdW-DF2": -1.83, "r²SCAN+rVV10": -2.44, "optB88-vdW": -1.74, "RPBE": -1.42}, "in_rev-vdW-DF2": {"copies_by_their_bonds": {"Zn to 4 Mo": 16}, "bonds_to_the_slab_Å": {"Zn–Mo": "2.70 to 3.13"}, "to_the_nearest_other_copy_Å": "2.72 to 2.73", "contacts_of_bonding_length_between_copies": {"Zn–Zn": 32}, "mean_bader_charge_e": -0.07, "work_function_eV": 4.59, "largest_move_of_a_slab_atom_Å": 0.05, "the_last_copy's_wavenumbers_cm-1": "106 118 136", "structure_Å": "Zn 6.37 5.14 2.24; Zn 4.55 2.57 2.24; Zn 4.56 10.28 2.24; Zn 1.83 10.28 2.24; Zn 1.83 2.56 2.24; Zn -0.90 2.56 2.24; Zn 0.01 7.71 2.24; Zn -3.62 10.28 2.24; Zn -1.81 5.13 2.24; Zn 5.46 7.71 2.24; Zn 7.28 2.56 2.24; Zn 2.74 7.70 2.24; Zn 3.65 5.13 2.24; Zn -2.72 7.71 2.24; Zn 0.92 5.14 2.24; Zn -0.90 10.28 2.24"}}, {"copies": 21, "per_nm²": 18.7, "each_further_copy_eV": {"rev-vdW-DF2": -0.74, "r²SCAN+rVV10": -1.31, "optB88-vdW": -0.72, "RPBE": -0.22, "range": "1.09 eV, 146% of their mean size (0.59 eV without RPBE)", "signs": "agree"}, "mean_of_all_copies_eV": {"rev-vdW-DF2": -1.57, "r²SCAN+rVV10": -2.17, "optB88-vdW": -1.5, "RPBE": -1.14}, "in_rev-vdW-DF2": {"copies_by_their_bonds": {"Zn to 1 Mo": 7, "Zn to 3 Mo": 6, "Zn to 4 Mo": 4, "Zn to 2 Mo": 4}, "bonds_to_the_slab_Å": {"Zn–Mo": "2.67 to 3.16"}, "to_the_nearest_other_copy_Å": "2.45 to 2.55", "contacts_of_bonding_length_between_copies": {"Zn–Zn": 62}, "mean_bader_charge_e": -0.05, "work_function_eV": 4.45, "largest_move_of_a_slab_atom_Å": 0.17, "the_last_copy_is_bonded": "Zn to 3 Mo", "the_last_copy's_wavenumbers_cm-1": "123 162 189", "structure_Å": "Zn 5.57 7.63 2.25; Zn 0.94 0.57 3.15; Zn 5.94 10.13 2.41; Zn 7.59 6.20 3.30; Zn -0.65 9.53 2.31; Zn -1.44 4.88 2.24; Zn 5.56 5.13 2.31; Zn 3.31 1.52 3.30; Zn 3.64 9.00 3.19; Zn 9.86 2.39 2.28; Zn 1.33 7.87 2.41; Zn 1.44 2.84 2.24; Zn 7.57 1.26 2.41; Zn 7.49 3.65 3.15; Zn 3.34 6.45 2.41; Zn 5.33 0.09 2.25; Zn 1.04 5.33 2.28; Zn 5.34 2.58 2.31; Zn 3.41 4.07 3.15; Zn -0.94 7.15 3.15; Zn 7.92 8.48 2.31"}}], "denser_layers": "With 22 copies DFT's relaxations left no such layer: a copy rose out of contact with the slab (1 start). So the last row is where the search ended, and a real layer may saturate before or after it.", "unevenness": "In rev-vdW-DF2 these counts lie above patches of a thinner and a denser layer: 3 (0.78 eV a cell), 6 (1.02 eV a cell), 9 (1.11 eV a cell), 12 (0.87 eV a cell). Either the copies gather into islands, or the cell or the search missed a lower arrangement.", "whether_the_methods_agree_on_further_copies": {"margin_eV": 0.05, "on_each_member's_sign": {"agree": 7, "disagree": 0}, "on_each_pair's_order": {"agree": 20, "disagree": 0, "too_close_to_tell": 1}}, "notes_on_the_results": {"doubts": ["The layer of 17 has no energy. In DFT a copy rose out of contact with the slab.", "The layer of 19 has no energy. In DFT a copy rose out of contact with the slab."]}, "run_times": ["a search for a fragment's layers with the learned potential PET-MAD (89 atoms): 1,170 s on 16 vCPUs (AMD EPYC).", "anneals by molecular dynamics, and relaxations with a learned potential, and not DFT, 10 runs (65 to 86 atoms): 79 to 128 s each on one shared H100.", "relaxations with a learned potential, and not DFT, 10 runs (65 to 86 atoms): 1 s each on one shared H100.", "rev-vdW-DF2 relaxation of a slab in our DFT code, 32 runs (64 to 86 atoms): 28 to 114 s each on 16 vCPUs (AMD EPYC).", "rev-vdW-DF2 single point on a slab in our DFT code, with a search for lower electronic states, 9 runs (64 to 85 atoms): 19 to 348 s each on 16 vCPUs (AMD EPYC).", "r²SCAN+rVV10 single point on a slab in our DFT code, with a search for lower electronic states, 8 runs (64 to 85 atoms): 99 to 181 s each on 16 vCPUs (AMD EPYC).", "optB88-vdW single point on a slab in our DFT code, with a search for lower electronic states, 8 runs (64 to 85 atoms): 33 to 61 s each on 16 vCPUs (AMD EPYC).", "RPBE single point on a slab in our DFT code, with a search for lower electronic states, 8 runs (64 to 85 atoms): 32 to 43 s each on 16 vCPUs (AMD EPYC).", "rev-vdW-DF2 force constants of an adsorbate by finite differences in our DFT code, 7 runs (65 to 85 atoms): 61 to 79 s each on 16 vCPUs (AMD EPYC)."]}